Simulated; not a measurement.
{"material": "Si₀.₈₁₂₅Ge₀.₁₈₇₅/Si on Si(001)", "family": "junctions of silicon, germanium and tin", "design": {"substrate": "Si", "face": "001", "first": "Si0.8125Ge0.1875", "second": "Si"}, "junction": "Si₀.₈₁₂₅Ge₀.₁₈₇₅/Si on Si(001)", "substrate": "Si", "face": "001", "method": "VASP. Each layer is strained to the substrate's lattice and relaxed in r²SCAN+rVV10. Its band edges are HSE06's, plus the shift that spin–orbit coupling gives the valence edge in r²SCAN. A superlattice of the two, relaxed in r²SCAN, lines them up. An alloy's conduction edge is the centre of its lowest unfolded valley. Its valence edge comes from the centre of its cell's three top levels, split again by the standard three-band formula, with its parents' calculated splitting under this strain and the cell's own strength of spin–orbit coupling.", "check_against_measurements": {"summary": "Against 19 measured junctions on (001), the barrier for holes missed by 0.10 eV on average, which passed narrowly. Most were measured by only one laboratory each, 17 have pure silicon as one side, and only three differ in tin, by up to 10%. The four barriers for electrons all join silicon to alloys with at most 35% germanium, so those in germanium-rich or tin alloys are unchecked, as are junctions of germanium with its tin alloys, the (110) face and the gaps.", "properties": {"barrier for holes": {"bar": "met", "least_change_taken_as_resolved": "0.2 eV"}, "barrier for electrons": {"bar": "missed, with only four measured junctions against the six needed, though those were 0.05 eV off on average", "least_change_taken_as_resolved": "0.2 eV"}}}, "limits": "The atoms are at rest and the interfaces abrupt. Each layer is taken as coherent and uniform, whether or not it could be grown so. This method's gaps are mostly too small, by up to about 0.3 eV in cubic III–V compounds, 0.5 in cubic II–VI ones and 0.9 in ZnO, so it can close a narrow gap that is really open. Against the centre of the top levels in cells of 256 atoms, in r²SCAN without spin–orbit coupling, an alloy's valence edge was mostly within 0.04 eV, but up to 0.12 too low in alloys of very unlike anions, whose highest, partly localised level lay up to 0.18 above it. The small cell also mixes the valleys, so the conduction edge can lie 0.3 eV above the cell's lowest level, and is then uncertain by about 0.1.", "definition": "A barrier is the step in energy that a carrier meets in passing from the first layer into the second, as the mean of the superlattice's two interfaces. For electrons it is the second layer's conduction edge less the first's, and for holes the first layer's valence edge less the second's.", "barriers_eV": {"HSE06": {"electrons": -0.055, "holes": 0.179}, "HSE06 with spin–orbit coupling": {"electrons": -0.055, "holes": 0.197}}, "alignment_as_calculated": "of type II, with electrons in the second layer and holes in the first, whose edges lie 0.93 eV apart, though its smaller barrier is near enough to zero for the method's error to change the type", "first_layer": {"material": "Si0.8125Ge0.1875", "cell": "one special quasirandom structure of 32 atoms", "unstrained_a_by_Vegards_law_A": 5.473, "mean_strain_in_plane_percent": -0.75, "strain_along_growth_axis_percent": 0.39, "mean_tensile_stress_in_plane_GPa": -1.2, "mean_bond_lengths_A": {"Ge–Ge": 2.424, "Si–Ge": 2.381, "Si–Si": 2.349}, "band_gap_eV": {"HSE06": 1.014, "HSE06 with spin–orbit coupling": 0.98}, "HSE06_valleys_above_conduction_edge_eV": {"Δ": [0.0, 0.0, 0.09], "X": [0.09, 0.09, 0.2], "L": [0.93, 0.92, 0.92, 0.93], "Γ": [2.13]}, "splitting_of_top_two_valence_bands_from_its_parents_under_this_strain_eV": 0.043, "small_cells_own_highest_level_above_the_valence_edge_eV": -0.001, "structure_before_relaxing": {"cell_A": [[7.682, 0.0, 0.0], [0.0, 7.682, 0.0], [0.0, 0.0, 11.024]], "symbols": ["Si", "Si", "Si", "Si", "Si", "Si", "Ge", "Si", "Si", "Ge", "Si", "Si", "Si", "Si", "Si", "Si", "Si", "Ge", "Ge", "Si", "Si", "Si", "Si", "Ge", "Si", "Si", "Si", "Si", "Si", "Si", "Si", "Ge"], "positions_A": [[0.0, 0.0, 0.689], [1.92, 0.0, 2.067], [1.92, 1.92, 3.445], [0.0, 1.92, 4.823], [0.0, 0.0, 6.201], [1.92, 0.0, 7.579], [1.92, 1.92, 8.957], [0.0, 1.92, 10.335], [0.0, 3.841, 0.689], [1.92, 3.841, 2.067], [1.92, 5.762, 3.445], [0.0, 5.762, 4.823], [0.0, 3.841, 6.201], [1.92, 3.841, 7.579], [1.92, 5.762, 8.957], [0.0, 5.762, 10.335], [3.841, 0.0, 0.689], [5.762, 0.0, 2.067], [5.762, 1.92, 3.445], [3.841, 1.92, 4.823], [3.841, 0.0, 6.201], [5.762, 0.0, 7.579], [5.762, 1.92, 8.957], [3.841, 1.92, 10.335], [3.841, 3.841, 0.689], [5.762, 3.841, 2.067], [5.762, 5.762, 3.445], [3.841, 5.762, 4.823], [3.841, 3.841, 6.201], [5.762, 3.841, 7.579], [5.762, 5.762, 8.957], [3.841, 5.762, 10.335]]}, "structure_after_relaxing": {"cell_A": [[7.682, 0.0, 0.0], [0.0, 7.682, 0.0], [0.0, 0.0, 10.989]], "symbols": ["Si", "Si", "Si", "Si", "Si", "Si", "Ge", "Si", "Si", "Ge", "Si", "Si", "Si", "Si", "Si", "Si", "Si", "Ge", "Ge", "Si", "Si", "Si", "Si", "Ge", "Si", "Si", "Si", "Si", "Si", "Si", "Si", "Ge"], "positions_A": [[0.023, -0.006, 0.666], [1.912, -0.001, 2.071], [1.917, 1.897, 3.459], [0.024, 1.92, 4.837], [-0.003, -0.007, 6.176], [1.914, -0.027, 7.531], [1.896, 1.924, 8.904], [-0.024, 1.921, 10.311], [-0.022, 3.849, 0.667], [1.914, 3.841, 2.072], [1.917, 5.784, 3.458], [-0.003, 5.761, 4.811], [0.004, 3.847, 6.176], [1.914, 3.869, 7.531], [1.896, 5.758, 8.904], [0.003, 5.762, 10.286], [3.817, -0.007, 0.707], [5.768, -0.029, 2.054], [5.764, 1.945, 3.459], [3.817, 1.92, 4.838], [3.845, -0.008, 6.187], [5.769, -0.0, 7.546], [5.786, 1.917, 8.906], [3.867, 1.921, 10.315], [3.863, 3.85, 0.707], [5.769, 3.869, 2.056], [5.765, 5.739, 3.458], [3.844, 5.761, 4.812], [3.838, 3.848, 6.187], [5.769, 3.841, 7.546], [5.785, 5.765, 8.905], [3.837, 5.762, 10.286]]}}, "second_layer": {"material": "Si", "cell": "four atoms", "unstrained_a_by_Vegards_law_A": 5.432, "mean_strain_in_plane_percent": 0.0, "strain_along_growth_axis_percent": 0.0, "mean_tensile_stress_in_plane_GPa": 0.0, "mean_bond_lengths_A": {"Si–Si": 2.352}, "band_gap_eV": {"HSE06": 1.138, "HSE06 with spin–orbit coupling": 1.123}, "HSE06_valleys_above_conduction_edge_eV": {"Δ": [-0.0, -0.0, 0.0], "X": [0.15, 0.15, 0.15], "L": [1.1, 1.1, 1.1, 1.1], "Γ": [2.18]}, "r2SCAN_splitting_of_top_two_valence_bands_eV": 0.0, "structure_before_relaxing": {"cell_A": [[3.841, 0.0, 0.0], [0.0, 3.841, 0.0], [0.0, 0.0, 5.432]], "symbols": ["Si", "Si", "Si", "Si"], "positions_A": [[0.0, 0.0, 0.679], [1.92, 0.0, 2.037], [1.92, 1.92, 3.395], [0.0, 1.92, 4.753]]}, "structure_after_relaxing": {"cell_A": [[3.841, 0.0, 0.0], [0.0, 3.841, 0.0], [0.0, 0.0, 5.432]], "symbols": ["Si", "Si", "Si", "Si"], "positions_A": [[0.0, 0.0, 0.679], [1.92, 0.0, 2.037], [1.92, 1.92, 3.395], [0.0, 1.92, 4.753]]}}, "superlattice_before_relaxing": {"cell_A": [[7.682, 0.0, 0.0], [0.0, 7.682, 0.0], [0.0, 0.0, 32.78]], "symbols": ["Si", "Si", "Si", "Si", "Si", "Si", "Ge", "Si", "Si", "Ge", "Si", "Si", "Si", "Si", "Si", "Si", "Si", "Ge", "Ge", "Si", "Si", "Si", "Si", "Ge", "Si", "Si", "Si", "Si", "Si", "Si", "Si", "Ge", "Si", "Si", "Si", "Si", "Si", "Ge", "Si", "Si", "Si", "Ge", "Ge", "Si", "Si", "Si", "Si", "Si", "Si", "Si", "Si", "Si", "Si", "Si", "Si", "Si", "Si", "Si", "Si", "Si", "Si", "Si", "Si", "Si", "Si", "Si", "Si", "Si", "Si", "Si", "Si", "Si", "Si", "Si", "Si", "Si", "Si", "Si", "Si", "Si", "Si", "Si", "Si", "Si", "Si", "Si", "Si", "Si", "Si", "Si", "Si", "Si", "Si", "Si", "Si", "Si"], "positions_A": [[0.023, 7.676, 0.666], [1.912, 7.681, 2.071], [1.917, 1.897, 3.459], [0.024, 1.92, 4.837], [7.679, 7.675, 6.176], [1.914, 7.655, 7.531], [1.896, 1.924, 8.904], [7.658, 1.921, 10.311], [7.66, 3.849, 0.667], [1.914, 3.841, 2.072], [1.917, 5.784, 3.458], [7.679, 5.761, 4.811], [0.004, 3.847, 6.176], [1.914, 3.869, 7.531], [1.896, 5.758, 8.904], [0.003, 5.762, 10.286], [3.817, 7.675, 0.707], [5.768, 7.653, 2.054], [5.764, 1.945, 3.459], [3.817, 1.92, 4.838], [3.845, 7.674, 6.187], [5.769, 7.682, 7.546], [5.786, 1.917, 8.906], [3.867, 1.921, 10.315], [3.863, 3.85, 0.707], [5.769, 3.869, 2.056], [5.765, 5.739, 3.458], [3.844, 5.761, 4.812], [3.838, 3.848, 6.187], [5.769, 3.841, 7.546], [5.785, 5.765, 8.905], [3.837, 5.762, 10.286], [0.023, 7.676, 11.656], [1.912, 7.681, 13.061], [1.917, 1.897, 14.448], [0.024, 1.92, 15.826], [7.66, 3.849, 11.656], [1.914, 3.841, 13.061], [1.917, 5.784, 14.447], [7.679, 5.761, 15.8], [3.817, 7.675, 11.696], [5.768, 7.653, 13.043], [5.764, 1.945, 14.448], [3.817, 1.92, 15.827], [3.863, 3.85, 11.696], [5.769, 3.869, 13.045], [5.765, 5.739, 14.447], [3.844, 5.761, 15.801], [0.0, 0.0, 17.163], [1.92, 0.0, 18.521], [1.92, 1.92, 19.879], [0.0, 1.92, 21.237], [0.0, 0.0, 22.595], [1.92, 0.0, 23.953], [1.92, 1.92, 25.311], [0.0, 1.92, 26.669], [0.0, 0.0, 28.027], [1.92, 0.0, 29.385], [1.92, 1.92, 30.743], [0.0, 1.92, 32.101], [0.0, 3.841, 17.163], [1.92, 3.841, 18.521], [1.92, 5.762, 19.879], [0.0, 5.762, 21.237], [0.0, 3.841, 22.595], [1.92, 3.841, 23.953], [1.92, 5.762, 25.311], [0.0, 5.762, 26.669], [0.0, 3.841, 28.027], [1.92, 3.841, 29.385], [1.92, 5.762, 30.743], [0.0, 5.762, 32.101], [3.841, 0.0, 17.163], [5.762, 0.0, 18.521], [5.762, 1.92, 19.879], [3.841, 1.92, 21.237], [3.841, 0.0, 22.595], [5.762, 0.0, 23.953], [5.762, 1.92, 25.311], [3.841, 1.92, 26.669], [3.841, 0.0, 28.027], [5.762, 0.0, 29.385], [5.762, 1.92, 30.743], [3.841, 1.92, 32.101], [3.841, 3.841, 17.163], [5.762, 3.841, 18.521], [5.762, 5.762, 19.879], [3.841, 5.762, 21.237], [3.841, 3.841, 22.595], [5.762, 3.841, 23.953], [5.762, 5.762, 25.311], [3.841, 5.762, 26.669], [3.841, 3.841, 28.027], [5.762, 3.841, 29.385], [5.762, 5.762, 30.743], [3.841, 5.762, 32.101]]}, "superlattice_after_relaxing": {"cell_A": [[7.682, 0.0, 0.0], [0.0, 7.682, 0.0], [0.0, 0.0, 32.78]], "symbols": ["Si", "Si", "Si", "Si", "Si", "Si", "Ge", "Si", "Si", "Ge", "Si", "Si", "Si", "Si", "Si", "Si", "Si", "Ge", "Ge", "Si", "Si", "Si", "Si", "Ge", "Si", "Si", "Si", "Si", "Si", "Si", "Si", "Ge", "Si", "Si", "Si", "Si", "Si", "Ge", "Si", "Si", "Si", "Ge", "Ge", "Si", "Si", "Si", "Si", "Si", "Si", "Si", "Si", "Si", "Si", "Si", "Si", "Si", "Si", "Si", "Si", "Si", "Si", "Si", "Si", "Si", "Si", "Si", "Si", "Si", "Si", "Si", "Si", "Si", "Si", "Si", "Si", "Si", "Si", "Si", "Si", "Si", "Si", "Si", "Si", "Si", "Si", "Si", "Si", "Si", "Si", "Si", "Si", "Si", "Si", "Si", "Si", "Si"], "positions_A": [[0.029, 7.679, 0.678], [1.922, 7.682, 2.071], [1.922, 1.897, 3.458], [0.024, 1.92, 4.831], [7.678, 7.674, 6.17], [1.913, 7.654, 7.525], [1.895, 1.924, 8.899], [7.658, 1.921, 10.308], [7.665, 3.845, 0.678], [1.923, 3.841, 2.071], [1.922, 5.785, 3.456], [7.678, 5.761, 4.802], [0.003, 3.848, 6.17], [1.913, 3.869, 7.525], [1.895, 5.758, 8.899], [0.003, 5.762, 10.281], [3.811, 7.679, 0.677], [5.759, 7.658, 2.044], [5.76, 1.946, 3.456], [3.817, 1.92, 4.84], [3.846, 7.674, 6.185], [5.77, 7.681, 7.542], [5.787, 1.917, 8.901], [3.868, 1.921, 10.313], [3.859, 3.846, 0.677], [5.76, 3.864, 2.045], [5.761, 5.738, 3.446], [3.846, 5.761, 4.811], [3.839, 3.848, 6.185], [5.77, 3.841, 7.542], [5.786, 5.765, 8.9], [3.837, 5.762, 10.282], [0.022, 7.675, 11.651], [1.91, 7.681, 13.057], [1.914, 1.897, 14.443], [0.024, 1.92, 15.827], [7.658, 3.849, 11.651], [1.911, 3.841, 13.057], [1.914, 5.784, 14.443], [7.685, 5.761, 15.809], [3.817, 7.673, 11.695], [5.769, 7.65, 13.043], [5.767, 1.946, 14.444], [3.816, 1.92, 15.817], [3.864, 3.851, 11.695], [5.771, 3.871, 13.044], [5.768, 5.737, 14.453], [3.838, 5.761, 15.798], [-0.0, -0.004, 17.173], [1.922, -0.006, 18.528], [1.921, 1.919, 19.883], [-0.001, 1.92, 21.239], [-0.001, 0.0, 22.598], [1.92, 0.0, 23.956], [1.92, 1.921, 25.314], [-0.0, 1.921, 26.671], [0.001, 0.001, 28.03], [1.921, 0.002, 29.39], [1.922, 1.926, 30.747], [0.001, 1.921, 32.106], [0.01, 3.844, 17.173], [1.922, 3.846, 18.536], [1.921, 5.763, 19.892], [-0.002, 5.761, 21.242], [-0.001, 3.84, 22.598], [1.92, 3.841, 23.956], [1.92, 5.761, 25.314], [-0.0, 5.762, 26.672], [-0.002, 3.841, 28.03], [1.921, 3.839, 29.381], [1.922, 5.757, 30.738], [0.006, 5.762, 32.099], [3.841, -0.004, 17.166], [5.76, -0.0, 18.526], [5.76, 1.922, 19.881], [3.841, 1.92, 21.241], [3.842, 0.0, 22.599], [5.762, 0.0, 23.957], [5.762, 1.92, 25.314], [3.841, 1.921, 26.671], [3.84, 0.001, 28.029], [5.761, 0.001, 29.385], [5.76, 1.916, 30.749], [3.84, 1.921, 32.107], [3.83, 3.844, 17.166], [5.76, 3.84, 18.518], [5.76, 5.76, 19.881], [3.843, 5.761, 21.243], [3.841, 3.84, 22.599], [5.762, 3.841, 23.957], [5.762, 5.762, 25.314], [3.841, 5.762, 26.672], [3.843, 3.841, 28.029], [5.761, 3.841, 29.393], [5.76, 5.767, 30.748], [3.835, 5.762, 32.1]]}, "run_times": ["r²SCAN+rVV10 relaxation of a strained layer in VASP, 2 runs (4 to 32 atoms): 43 to 880 s each on 16 vCPUs (AMD EPYC, Intel Xeon).", "r²SCAN and HSE06 levels of a strained layer in VASP, 2 runs (4 to 32 atoms): 32 to 629 s each on 16 vCPUs (AMD EPYC, Intel Xeon).", "r²SCAN levels of a strained layer, without and with spin–orbit coupling, in VASP, 2 runs (4 to 32 atoms): 29 to 395 s each on 16 vCPUs (Intel Xeon).", "r²SCAN relaxation of the superlattice in VASP (96 atoms): 231 s on 60 vCPUs (Intel Xeon)."]}